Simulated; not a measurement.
{"formula": "GaTaO4", "space_group": "P2/c", "property": "point defect", "of": {"defect": "Ta on Ga's site"}, "method": {"name": "HSE06 supercell at one k-point, with the atoms relaxed from where r²SCAN left them after a search in PBEsol, and corrected for its size, with r²SCAN's changes of energy in a larger supercell of 192 atoms", "program": "VASP 6.6.1, with our DFT code for the band gap and the permittivities, and pydefect 0.10.1 for the correction", "known_error": "This sort of defect wasn't checked systematically, but donors' levels deeper than 0.1 eV were 0.3 eV from measured ones on average, and anion vacancies' 0.5 eV; those tests had no larger supercell and no relaxation in the hybrid."}, "notes": ["Charges from +2 to −2 were calculated, in a supercell of 96 atoms whose images lie 10.7 Å apart. There, at one mean-value k-point, away from Γ, VASP relaxed 26 defect structures with PBEsol, and then, with r²SCAN, the best at each charge that the defect held. A relaxation stops, often at its first step in the second functional, once it is predicted to gain under 4 meV more in the first or 8 meV in the second, and that gain is counted. One that runs out of steps may have up to 50 meV left. The size correction (after Kumagai and Oba) uses a static permittivity of 19 to 26 by axis.", "Where Ta has a partly filled d or f shell, its levels are less sure, since its starting structures and spins come from semilocal functionals, and a hybrid too can misplace such a shell.", "Each charge's spin was chosen at a k-point that splits degenerate levels, and in PBEsol unless another came close there, so a higher one may be the true one. Only the nearest neighbours are listed, so longer bonds may be left out.", "In such a compound of Ta, HSE06's gap may be too wide as well as too narrow, and the levels' depths err with it.", "The remaining notes are on the crystal's structure and ground state.", "In a wide-gap oxide of Ti, V, Nb, Ta, Mo or W, the gap in r²SCAN is typically 0 to 15% below the measured edge of absorption, by our tests."], "values": {"host_band_gap_eV": 5.18, "stable_charges": [2, 1, 0, -1], "transition_levels": [{"charges": "+2/+1", "above_valence_band_eV": 4.38, "below_conduction_band_eV": 0.8}, {"charges": "+1/0", "above_valence_band_eV": 4.79, "below_conduction_band_eV": 0.39}, {"charges": "0/-1", "above_valence_band_eV": 5.04, "below_conduction_band_eV": 0.14}], "capture_of_a_carrier": {"charge_before": 1, "captures": "hole", "zero_phonon_line_eV": 4.38, "relaxation_energy_eV": 0.82, "mean_phonon_energy_meV": 85, "huang_rhys_factor": 9.7, "classical_barrier_to_nonradiative_capture_eV": 3.84, "emission_peak_if_radiative_eV": 3.56, "emission_width_at_300_K_eV": 0.65}}, "structure": {"cell": {"a": 4.595, "b": 5.574, "c": 4.966, "beta": 90.53}, "sites": [["Ga", "2e", 0, 0.1617, 0.25], ["Ta", "2f", 0.5, 0.6797, 0.25], ["O", "4g", 0.229, 0.1139, 0.9206], ["O", "4g", 0.2718, 0.386, 0.4194]], "relaxed_in": "r²SCAN", "starting_structure": "a calculated one from the Materials Cloud three-dimensional crystals database, as copied in the data set Massive Atomic Diversity"}, "ground_state": {"method": "r²SCAN", "program": "our DFT code", "energy_above_hull_meV_per_atom": 0, "magnetic_order": "none"}, "notes_on_the_results": {"notes": ["VASP then relaxed the perfect cell and six of the defect's structures in HSE06, on the same lattice. The perfect cell's atoms moved by up to 0.01 Å, which gained 0.06 eV, and the defect's structures were given the same moves beforehand. The valence-band top is the perfect cell's highest level, moved by r²SCAN's step from its k-point to the true top. The gap of 5.18 eV is HSE06's by our DFT code on r²SCAN's structure, plus the 0.04 eV by which relaxing widened it at the cell's k-point. These values leave out spin–orbit coupling, which hardly changes the ground state's gap.", "With r²SCAN, VASP also relaxed the states that are stable or nearly so in a larger supercell, of 192 atoms whose images lie 13.5 Å apart, and corrected them likewise. That changed their energies by +0.04 eV at +2, 0.00 eV at +1 and −0.01 eV at 0. HSE06 wasn't run in that cell, and its energies at those charges are given the same changes.", "As the Fermi level rises through the gap, the defect's charge goes from +2 to +1, then 0, then −1. (+2/+1) lies 4.38 eV above the valence-band top and 0.80 eV below the conduction-band bottom. (+1/0) lies 4.79 eV above the valence-band top and 0.39 eV below the conduction-band bottom. (0/−1) lies 5.04 eV above the valence-band top and 0.14 eV below the conduction-band bottom.", "Counting from the valence-band top, the study from r²SCAN's energies, in HSE06's gap of 5.14 eV on r²SCAN's structure, has (+2/+1) at 4.11 eV; (+1/0) unsettled at 4.86 eV. That study's energy at a charge of +1 isn't plain r²SCAN's, whose self-interaction tends to spread a carrier. The trapped electron's energy is taken from its orbital, as calculated in the same structure without that carrier. Not all of that study's levels are settled.", "At a charge of +2, it has 6 O at 1.91 to 2.07 Å, where Ga had 6 O at 1.96 to 2.05 Å. At a charge of +1, with one unpaired electron and 68% of the atoms' spin on one Ta, it has 6 O at 1.93 to 2.07 Å, where Ga had 6 O at 1.96 to 2.05 Å. At a charge of 0, with two unpaired electrons and 52% of the atoms' spin on one Ta, it has 6 O at 2.02 to 2.06 Å, where Ga had 6 O at 1.96 to 2.05 Å. At a charge of −1, with one unpaired electron and 39% of the atoms' spin on one Ta, it has 6 O at 2.02 to 2.06 Å, where Ga had 6 O at 1.96 to 2.05 Å.", "The defect's own relaxation in HSE06 gained 0.03 eV at +2, 0.00 eV at +1, 0.05 eV at 0, 0.23 eV at −1 and 0.05 eV at −2. With self-interaction taken out, the study in r²SCAN traps an electron 1.03 eV from the conduction-band bottom, at a charge of +1. Methods can differ by half an eV or more on such a carrier, even on one structure.", "At a charge of +1 the defect can capture a hole from the valence-band top, which frees 4.38 eV. The atoms then move, by 1.6 amu^½ Å in mass-weighted distance, and give 0.82 eV to phonons, so the emission peaks at 3.56 eV. Of that relaxation, 0.36 eV is the correction for the cell's size, mostly for the ions' polarisation beyond it. The motion and its forces are only those within the cell. By the forces that set off that motion, the phonons' mean energy is 85 meV, and so the Huang–Rhys factor is 9.7. That makes the band 0.62 eV wide at half its height in the cold, and 0.65 eV at 300 K. The two states' parabolas cross 3.8 eV up, which is the classical barrier to capture without light. Any error in HSE06's gap passes into these energies. Stiff modes rule the phonons' mean energy, so the Huang–Rhys factor is a lower bound. This isn't the light of a transition within Ta's own d or f shells, which wasn't calculated. In our one test, HSE06 put the emission of C in GaN 0.6 eV too low."]}, "run_times": {"this_property": ["Our DFT code, r²SCAN single point (12 atoms, 72 k-points): 7 s on 4 vCPUs (Intel Xeon 6975P-C).", "Our DFT code, HSE06 single point with band energies (12 atoms, 48 k-points, bands at 11 k-points): 92 s on 16 vCPUs (AMD EPYC).", "Our DFT code, r²SCAN single point with band energies (12 atoms, 160 k-points, bands at 4 k-points): 10 s on 4 vCPUs (AMD EPYC).", "Our DFT code, r²SCAN DFPT Γ-point phonons, permittivity and Born charges with their ground state (12 atoms, 72 k-points, further k-points of its own for the field's response): 22 s on 16 vCPUs (AMD EPYC).", "pydefect, finite-size charge corrections, 36 runs: 2 to 6 s each on 4 vCPUs, summing to 98 s.", "Its runs, timed or not, include those on the perfect crystal, and the semilocal search for the defect's structures."]}}